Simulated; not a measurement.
{"formula": "Ta2CrCo3", "space_group": "R-3m", "property": "optical response and colour of a metal", "method": {"name": "r²SCAN", "program": "dft", "known_error": "In our tests on 21 metals, its reflectance near 633 nm missed the measured one by 4 percentage points in the median, but by 19 to 28 in copper, TiN and AuAl₂, and in an earlier test by 38 in VN."}, "notes": ["The spectrum is that of independent particles, without local fields or spin–orbit coupling. The free electrons' damping isn't calculated, but taken as 0.1 eV. The transitions between bands are smeared by 0.1 eV, and their lifetimes, which would smooth peaks and dips, are left out.", "A reflectance is a flat surface's at normal incidence, and the colour is that of its mirror reflection in daylight. They and ε are means over polarisations. The film is free-standing and has that mean ε, and the sunlight is AM1.5G. The sphere is far smaller than the wavelength, and a value for a range is a mean over photon energy.", "These are the figures of the magnetic order that is given, and can change much with that order. The plasma energy and colour can be far off if the moments are false.", "The lowest plasmon is taken as the first energy at which ε₁ rises through zero with an ε₂ under 2, or under 5 if that zero is sharp. The strongest peak of energy loss can lie far higher. Over 8 eV ε₁ often grazes zero, so the plasmon can be many eV wide, and another zero could have counted. Its energy hasn't been tested against measurement.", "The remaining notes are on the crystal's structure and ground state.", "r²SCAN puts the magnetic metals Cr, Fe and Co too low in energy beside many of their compounds, so one that has been made can seem unstable, most of all where that element is among its competing phases.", "r²SCAN can give a metal moments that are too large, or that the real one lacks, and can choose the wrong order."], "values": {"unscreened_plasma_energy_of_free_electrons_eV": 2.76, "least_unscreened_plasma_energy_over_polarisations_eV": 2.66, "polarisation_of_plasmon_and_onset": "none, as they are those of the mean ε", "lowest_plasmon_eV": 20.67, "interband_onset_eV": null, "reflectance_percent": {"450 nm": 60, "550 nm": 60, "633 nm": 61, "650 nm": 61}, "permittivity_at_633_nm": {"ε1": 0.48, "ε2": 32}, "interband_ε2": {"0.5 eV": 110, "0.75 eV": 67, "1 eV": 43, "1.25 eV": 36, "1.5 eV": 35, "2 eV": 31, "3 eV": 20, "5 eV": 11}, "colour_CIELAB": {"L*": 82, "a*": 0, "b*": 1, "C*": 1}, "sunlight_absorbed_by_an_opaque_piece_percent": 38, "daylight_through_a_10_nm_film_percent": 14, "width_of_hyperbolic_range_eV": 0.0, "absorption_of_a_small_sphere_in_water_um2_per_um3": {"400 to 700 nm": 10, "700 to 1350 nm": 3.7}, "mean_interband_ε2_from_800_to_2500_nm": 53}, "structure": {"cell": {"a": 4.814, "c": 11.769}, "sites": [["Ta", "6c", 0, 0, 0.3738], ["Cr", "3a", 0, 0, 0], ["Co", "9d", 0.5, 0, 0.5]], "relaxed_in": "r²SCAN", "starting_structure": "a calculated one from the Alexandria database"}, "ground_state": {"method": "r²SCAN", "program": "dft", "energy_above_hull_meV_per_atom": 80, "magnetic_order": "ferromagnetic"}, "notes_on_the_results": {"notes": ["The free electrons' plasma energy is 2.76 eV (2.7 across c and 2.9 along c). The mean ε₁ first rises through zero at 1.13 eV, but with an ε₂ of 37 that is too damped to count as a plasmon. The lowest zero that is sharp, or has little loss, is the plasmon at 20.67 eV.", "The mean ε₂ of the transitions between bands is already over 1 at 0.3 eV, the lowest energy that is looked at, so no onset is given. A clear window, in which it stays under 1 just above the plasmon, is looked for only where the plasmon lies under 5 eV.", "At 633 nm, by axis, ε is −0.46 + 31i across c and 2.4 + 32i along c.", "The absorption of a small sphere of it in water has no strong, clear peak between 0.5 and 5 eV, but rises to 50 μm² per μm³ by 5 eV. The sphere's plasmon needs ε₁ near −3.5 and a small ε₂.", "From 1.88 eV to 2.19 eV, ε₁ is negative for one polarisation and positive for another. But to count as hyperbolic it has to be larger in size than ε₂ in both, and no such range is 0.05 eV wide. Within that stretch it comes nearest at 2.08 eV, where ε is −0.75 + 29i across c and 1.7 + 32i along c."]}, "run_times": {"this_property": ["r²SCAN single point with independent-particle optics (6 atoms, 10×10×10 k-mesh, 106 bands, k·p interpolation between the k-points, spin-polarised): 2.4 min on 4 vCPUs (AMD EPYC)."]}}